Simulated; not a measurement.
{"formula": "Ni2Ge", "space_group": "P6_3/mmc", "property": "lattice thermal conductivity", "of": {"temperature_K": 300}, "method": {"name": "harmonic phonons by finite displacements in r²SCAN", "program": "Our DFT code for the forces and phonopy 4.13 for the interpolation, with our own scripts for the force constants and sums", "known_error": "In our tests of r²SCAN, 11 of 136 crystals with a measured structure had an imaginary mode, and in 7 crystals whose lowest mode was at 20i to 73i cm⁻¹, VASP's lay within 9 cm⁻¹ of it."}, "notes": ["The electrons are smeared by 0.15 eV, which weakens any anomaly that comes from the Fermi surface.", "In a metal an imaginary mode can depend on the functional: in our test on a compound without moments, one of about 70i cm⁻¹ in r²SCAN was a real 75 in PBEsol.", "The k-points can move a metal's low modes far: in our tests a denser mesh raised one by half in one metal, and made a large imaginary one real in another.", "The remaining notes are on the crystal's structure and ground state.", "A real form can lie above another if it is made at high pressure or temperature. DFT can also misrank two forms, as r²SCAN puts rutile above anatase, and hcp Co above bcc."], "caution": "Some of these results are doubtful; see the notes after them.", "structure": {"cell": {"a": 3.979, "c": 5.034}, "sites": [["Ni", "2a", 0, 0, 0], ["Ni", "2c", "1/3", "2/3", 0.25], ["Ge", "2d", "1/3", "2/3", 0.75]], "relaxed_in": "r²SCAN", "starting_structure": "a calculated one from the Materials Project"}, "values": {"conductivity_W_per_m_K": null}, "ground_state": {"method": "r²SCAN", "program": "our DFT code", "energy_above_hull_meV_per_atom": 33, "magnetic_order": "none"}, "notes_on_the_results": {"notes": ["No conductivity was calculated, since the Boltzmann equation needs every phonon to be real.", "There are imaginary modes at 1 of the 4 wavevectors that were calculated. The lowest calculated mode is 39i cm⁻¹ at M. It has 81% of its kinetic energy on Ni and 19% on Ge. Ni moves furthest. So the crystal, as calculated, would distort at 0 K, unless zero-point motion prevents it. Heat can make such a structure stable, which harmonic phonons can't show.", "The remaining notes are on the crystal's structure and ground state.", "Another structure of this formula, one from the Materials Project in space group Pnma, lies 30 meV per atom below the crystal."]}, "run_times": {"this_property": ["Our DFT code, r²SCAN single point, 2 runs (6 atoms): 12 s (1,920 k-points) and 13 s (4,200 k-points) on 4 vCPUs (AMD EPYC).", "Our DFT code, r²SCAN single point, 19 runs: from 18 s (6 atoms, 1,920 k-points) to 99 s (12 atoms, 2,100 k-points) on 16 vCPUs, summing to 16 min.", "phonopy, phonon spectrum and thermal properties from given force constants (6 atoms): 1 s on 4 vCPUs (AMD EPYC).", "phonopy, phonon density of states from given force constants (6 atoms): 1 s on 4 vCPUs (AMD EPYC).", "Together these used 4.3 vCPU-hours."]}}